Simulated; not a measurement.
{"formula": "Ca4Sb2Te", "space_group": "I-42d", "property": "dielectric response", "method": {"name": "r²SCAN perturbation theory for the field, and r²SCAN+rVV10 finite displacements for the vibrations, at 0 K", "program": "dft", "known_error": "In our tests against measurements, in r²SCAN, electronic permittivities of main-group and closed-shell compounds were typically 4% too high (65 crystals), and static ones under 20 were 4% off (85, mostly measured at room temperature)."}, "notes": ["The indices and the reflectance, at normal incidence, hold well below the gap and above the vibrations, and the polarisability is by Clausius and Mossotti's relation. A single permittivity is a mean over directions, and the single index and the reflectance follow from the mean electronic permittivity. The principal indices are listed lowest first, and the birefringence is their spread.", "Tensors have x along a and y in the plane of a and b, and a Born tensor is that of the atom at its site's listed position, with a row for each direction of the field.", "The listed frequencies are harmonic, at Γ and transverse, with each degenerate set given once. Stability away from Γ wasn't calculated.", "The static permittivity is for a cell that keeps its shape, so it leaves out any part from a piezoelectric strain.", "The values leave out spin–orbit coupling.", "The remaining notes are on the crystal's structure and ground state.", "The gap in r²SCAN+rVV10 is typically 20 to 30% too narrow, by our tests.", "With spin–orbit coupling a gap in r²SCAN+rVV10 is usually too narrow, so it needn't be nearer the real one than the gap without."], "values": {"static_permittivity": 17.0, "electronic_permittivity": 8.8, "ionic_permittivity": 8.18, "refractive_index": 2.97, "principal_refractive_indices": [2.96, 2.96, 2.982], "birefringence": 0.022, "reflectance_below_the_gap": 0.246, "electronic_polarisability_Å3_per_formula_unit": 36.2, "static_permittivity_tensor": [[16.9, 0, 0], [0, 16.9, 0], [0, 0, 17.2]], "electronic_permittivity_tensor": [[8.76, 0, 0], [0, 8.76, 0], [0, 0, 8.89]], "born_charges_e": [{"site": "Ca", "mean": 2.28, "tensor": [[2.35, -0.21, -0.21], [-0.16, 2.17, 0.12], [-0.17, 0.13, 2.31]]}, {"site": "Sb", "mean": -3.19, "tensor": [[-3.13, 0, 0], [0, -3.22, 0.13], [0, 0.08, -3.21]]}, {"site": "Te", "mean": -2.74, "tensor": [[-2.69, -0.06, 0], [0.06, -2.69, 0], [0, 0, -2.82]]}], "infrared_active_frequencies_cm-1": [75, 78, 82, 93, 94, 100, 133, 133, 139, 155, 160, 164, 172, 176, 206], "permittivity_that_each_adds": [0.0, 0.41, 0.01, 0.32, 0.01, 0.61, 0.05, 0.47, 0.91, 2.62, 0.76, 1.92, 0.07, 0.0, 0.02], "other_optical_frequencies_cm-1": [77, 81, 89, 96, 98, 136, 144, 167, 173, 176, 189, 204, 205, 216], "highest_polar_longitudinal_frequency_cm-1": 216}, "structure": {"cell": {"a": 9.439, "c": 9.434}, "sites": [["Ca", "16e", 0.0753, 0.1745, 0.3075], ["Sb", "8d", 0.3686, 0.25, 0.125], ["Te", "4a", 0, 0, 0]], "relaxed_in": "r²SCAN+rVV10", "starting_structure": "a calculated one from the Alexandria database"}, "ground_state": {"method": "r²SCAN+rVV10", "program": "dft", "energy_above_hull_meV_per_atom": 0, "magnetic_order": "none"}, "notes_on_the_results": {"notes": ["Of the 8.18 that the ions add to the mean permittivity, 2.62 comes from the vibration at 155 cm⁻¹ (kinetic energy 69% Ca and 26% Sb), 1.92 from that at 164 cm⁻¹ (62% Ca and 38% Sb) and 0.91 from that at 139 cm⁻¹ (67% Ca, 19% Sb and 14% Te). The lowest vibration that adds 0.1 or more is at 78 cm⁻¹ (48% Sb, 37% Te and 15% Ca), and adds 0.41. The polar vibrations' mean frequency, weighted by what each adds and taken over inverse squares, is 134 cm⁻¹.", "The lowest optical vibration's kinetic energy is 56% Te, 23% Sb and 21% Ca, and the highest one's 100% Ca."]}, "run_times": {"this_property": ["r²SCAN+rVV10 finite-difference Γ-point phonons with their ground state (14 atoms, 32 k-points): 65 s on 16 vCPUs (AMD EPYC).", "r²SCAN DFPT permittivity and Born charges with their ground state (14 atoms, 32 k-points, further k-points of its own for the field's response): 23 s on 16 vCPUs (AMD EPYC).", "Together these used 23 vCPU-minutes."]}}